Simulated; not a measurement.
{"formula": "YUCl6", "space_group": "R-3", "property": "band gap", "method": {"name": "HSE06, without phonons or spin–orbit coupling", "program": "dft", "known_error": "We have no test on such magnets, and in our tests on four magnetic dioxides of actinides HSE06 missed the measured gap by 0.3 eV on average."}, "notes": ["Spin–orbit coupling, which is left out, splits a partly filled f shell, and may change this gap markedly.", "Coordinates of k are in the reciprocal axes of the conventional cell.", "The remaining notes are on the crystal's structure and ground state.", "The ground state's moments on uranium are the spins alone, without the orbital moments that spin–orbit coupling brings. The real moments on uranium, and their order, may be quite different, or they may vanish.", "r²SCAN+U can choose the wrong magnetic order, or give one to a crystal that really has none."], "caution": "The crystal's structure or ground state is in some doubt; see the notes after the results.", "values": {"band_gap_eV": 3.0, "gap_type": "direct", "valence_top_at": "zone-boundary point k = (0, 0.5, 1)", "conduction_bottom_at": "zone-boundary point k = (0, 0.5, 1)", "least_direct_gap_eV": 3.0, "band_gap_with_spin_orbit_eV": null, "sizes_of_the_largest_moments_within_atomic_spheres_μB": {"U": 2.73}}, "structure": {"cell": {"a": 6.673, "c": 18.77}, "sites": [["Y", "3a", 0, 0, 0], ["U", "3b", 0, 0, 0.5], ["Cl", "18f", 0.0106, 0.3405, 0.7479]], "relaxed_in": "r²SCAN+U (U = 1 eV on uranium)", "starting_structure": "a calculated one from the Alexandria database"}, "ground_state": {"method": "r²SCAN+U", "program": "dft", "energy_above_hull_meV_per_atom": 52, "band_gap_eV": 2.3, "band_gap_with_spin_orbit_eV": 2.03, "magnetic_order": "ferromagnetic", "kind_of_order_is_decided_in_this_method": false}, "notes_on_the_results": {"notes": ["Both edges belong to the majority spin.", "HSE06 with spin–orbit coupling isn't set up here for magnets. The change that the coupling makes in r²SCAN+U would leave a gap of 2.73 eV, but what it does to this partly filled shell there needn't hold in HSE06.", "The remaining notes are on the crystal's structure and ground state.", "The magnetic order is undecided, since the lowest states are too close to rank with confidence.", "The gap depends on the order: in r²SCAN+U and on the same k-points, another state, with opposed spins and no net moment, has a gap that is 0.10 eV wider."]}, "run_times": {"this_property": ["HSE06 single point with band energies, 2 runs (8 atoms, 3×3×3 k-mesh, bands at 3 k-points, spin-polarised): 2.2 min each on 16 vCPUs (Intel Xeon).", "PBEsol+U single point, 4 runs (8 atoms, 16 k-points, spin-polarised): 7 to 87 s each on 4 vCPUs, summing to 3.1 min.", "PBEsol+U search for the lowest filling of the orbitals (8 atoms, 16 k-points, spin-polarised, light settings): 6 s on 4 vCPUs (AMD EPYC).", "Together these used 83 vCPU-minutes."]}}